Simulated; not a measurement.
{"formula": "CuZn", "space_group": "Pm-3m", "property": "a first look at the mean thermal expansion and, from orthorhombic up, each axis's", "method": {"name": "quasi-harmonic phonons in a learned potential, starting from the crystal as relaxed in r²SCAN", "program": "the learned potential PET-OMat", "settings": {"potential": "PET-OMat"}, "in_general": "The potential, not DFT, relaxes the crystal, whose phonons are calculated with it pulled and pushed. Grüneisen's relation gives the expansion, at the volume of 0 K. A potential's phonons can change erratically with strain. Which axis expands most is often wrong. The potential gives the forces and stresses. Our own scripts relax the crystal and take its compliance and force constants by finite differences, phonopy interpolates those, and the scripts sum over the modes."}, "caution": "Some of these results are doubtful; see the notes after them.", "structure": {"cell": {"a": 2.919}, "sites": [["Cu", "1a", 0, 0, 0], ["Zn", "1b", 0.5, 0.5, 0.5]], "relaxed_in": "r²SCAN", "starting_structure": "a measured one from the Crystallography Open Database"}, "values": {"mean_linear_thermal_expansion_at_300_K_by_a_learned_potential_in_10⁻⁶/K": null, "mean_linear_thermal_expansion_from_300_to_1000_K_by_a_learned_potential_in_10⁻⁶/K": null, "mean_Grüneisen_parameter_at_300_K_by_a_learned_potential": null, "thermal_pressure_coefficient_at_300_K_by_a_learned_potential_in_MPa/K": null, "Reuss_bulk_modulus_at_300_K_by_a_learned_potential_in_GPa": null, "heat_capacity_at_constant_pressure_at_300_K_by_a_learned_potential_in_J/(K·mol_of_atoms)": null, "thermal_expansion_along_a_at_300_K_by_a_learned_potential_in_10⁻⁶/K": null, "thermal_expansion_along_b_at_300_K_by_a_learned_potential_in_10⁻⁶/K": null, "thermal_expansion_along_c_at_300_K_by_a_learned_potential_in_10⁻⁶/K": null}, "notes_on_the_results": {"notes": ["Thermal expansion, quasi-harmonic to first order, in the learned potential PET-OMat, which learned PBE: not settled, since on a structure that the potential relaxed and DFT didn't, the crystal's phonons, averaged over its pulls and pushes, have an imaginary mode of 17i cm⁻¹ at q = (0.47, 0.47, 0.03), which has 56% of its kinetic energy on Cu. It may be unstable, or turn so under a slight strain, but a potential can also invent such a mode. Here q is in the reciprocal axes of the conventional cell."]}, "run_times": {"this_calculation": ["The learned potential PET-OMat, relaxation (2 atoms): 7 s on 4 vCPUs (Intel Xeon).", "The learned potential PET-OMat, relaxation, and quasi-harmonic phonons in supercells (2-atom unit cell): 22 s on 4 vCPUs (Intel Xeon).", "Together these used 1.9 vCPU-minutes."]}}